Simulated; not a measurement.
{"formula": "Mg2CrN3", "space_group": "Cmc2_1", "property": "relaxed structure and formation energy", "method": {"name": "r²SCAN", "program": "dft", "known_error": "On compounds other than oxides and halides in our tests, it missed measured formation enthalpies by 0.06 eV per atom and volumes by 1.6% on average. Its competing phases and elements may have used any of our builds. Put on one zero, their energies agreed within 0.13 meV per atom in nine of ten, but about one magnetic run in fifty ended in another state."}, "notes": ["A learned potential took the relaxation's first steps, and DFT finished it. No distortion of lower symmetry was looked for, except any that an order of spins or orbitals brings, so the crystal may be unstable against one.", "The hull is built from a list of measured and predicted phases of these elements, in the same method. Most of those were relaxed by a learned potential and then loosely by DFT, which in a few left the potential's cell as it was.", "In our tests the cohesive energies of 22 transition metals missed by 0.4 eV per atom on average, and a compound carries its elements' errors in proportion.", "A label such as N1 counts that element's sites, in the structure's order.", "The formation energy is relative to hcp Mg, antiferromagnetic bcc Cr and N₂ molecules.", "The relaxed crystal is itself among the listed phases, one from the Materials Project.", "r²SCAN can choose the wrong magnetic order, or give one to a crystal that really has none."], "caution": "Some of these results are doubtful; see the notes after them.", "values": {"formation_energy_eV_per_atom": -0.85, "energy_above_hull_meV_per_atom": 26, "cohesive_energy_eV_per_atom": 4.4, "band_gap_eV": 0.26, "gap_is_direct": false, "least_direct_gap_eV": 0.28, "density_g_per_cm3": 3.38, "volume_Å3_per_atom": 11.69, "magnetic_order": "ferromagnetic", "kind_of_order_is_decided_in_this_method": true, "net_moment_μB_per_formula_unit": 1.0, "dimensions_of_bonding": 3, "is_polar": true, "nearest_neighbours_Å": {"Cr–N": 1.74, "Mg–N": 2.07}, "neighbours": {"Mg": "5 N (4 at 2.07 to 2.16 and 1 at 2.69 Å) [distorted MgN₅ trigonal bipyramid]", "Cr": "4 N (2 at 1.74, 1 at 1.83 and 1 at 1.85 Å) [CrN₄ tetrahedron, angles 101 to 118°]", "N1": "2 Cr at 1.83 and 1.85 Å (117° apart) and 2 Mg at 2.07 Å", "N2": "1 Cr at 1.74 Å and 4 Mg (2 at 2.08, 1 at 2.16 and 1 at 2.69 Å)"}, "shortest_distances_of_other_pairs_Å": {"Mg–Cr": 2.99, "Mg–Mg": 3.12, "Cr–Cr": 3.14}, "lowest_mixture_of_other_formulas": [{"formula": "Mg3CrN4", "space_group": "Pmn2_1", "share_of_atoms": 0.889, "formation_energy_eV_per_atom": -0.878, "structure_is_from": "Alexandria"}, {"formula": "CrN", "space_group": "Fm-3m", "share_of_atoms": 0.111, "formation_energy_eV_per_atom": -0.862, "structure_is_from": "the Materials Project"}], "energy_above_that_mixture_meV_per_atom": 26}, "structure": {"cell": {"a": 9.978, "b": 5.821, "c": 4.83}, "sites": [["Mg", "8b", 0.1625, 0.17, 0], ["Cr", "4a", 0, 0.3279, 0.4841], ["N", "4a", 0, 0.3716, 0.1079], ["N", "8b", 0.1492, 0.1844, 0.555]], "relaxed_in": "r²SCAN", "before_relaxation": {"source": "a calculated one from the Materials Project", "space_group": "Cmc2_1", "cell": {"a": 9.957, "b": 5.8, "c": 4.894}, "sites": [["Mg", "8b", 0.162, 0.1705, 0], ["Cr", "4a", 0, 0.3279, 0.4901], ["N", "4a", 0, 0.3716, 0.1176], ["N", "8b", 0.1495, 0.1841, 0.5639]]}}, "notes_on_the_results": {"notes": ["Through its 5 N, Mg shares edges with 4 Mg and 1 Cr, and corners with 5 Mg (Mg–N–Mg 103 to 172°) and 4 Cr. Through its 4 N, Cr shares edges with 2 Mg, and corners with 8 Mg and 2 Cr (Cr–N–Cr 117°).", "Learned potentials relaxed some other structures of this formula and put them higher, and DFT didn't calculate them. The nearest is in space group P-1, and is estimated to lie about 120 meV per atom higher.", "The band gap is indirect, from a point near k = (0, 0.29, 0) to a point near k = (0.01, 0.4, 0.01). At their nearest, the two edges' k-points lie 0.13 Å⁻¹ apart. Both edges of the gap belong to the majority spin. The least direct gap within one spin lies at a point near k = (0, 0.37, 0). Here k is in the reciprocal axes of the conventional cell.", "Calculated moments can open a gap as narrow as this crystal's in one that is really a metal, as r²SCAN's do in TaSe₂, though a real gap may also be wider."]}, "run_times": {"relaxation_and_ground_state": ["r²SCAN single point, 9 runs (12 atoms): from 9 s (72 k-points, spin-polarised) to 28 s (256 k-points, spin-polarised) on 4 vCPUs (AMD EPYC), summing to 2.4 min.", "r²SCAN single point, 16 runs (spin-polarised): from 9 s (24 atoms, 60 k-points, light settings) to 47 s (48 atoms, 64 k-points) on 16 vCPUs, summing to 4.5 min.", "r²SCAN relaxation (12 atoms, 120 k-points, spin-polarised, 7 steps): 17 s on 16 vCPUs (AMD EPYC).", "r²SCAN single point with band energies, 3 runs (12 atoms, 256 k-points, spin-polarised): from 11 s (bands at 15 k-points) to 20 s (bands at 23 k-points) on 16 vCPUs, summing to 50 s.", "Together these used 1.7 vCPU-hours."]}}